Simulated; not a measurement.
{"formula": "Ag2Au8Bi", "space_group": "C2/m", "property": "orbital make-up of the electronic states", "method": {"name": "r²SCAN, with Löwdin's projections of the states", "program": "our DFT code", "known_error": "In our tests on 61 crystals, our DFT code and VASP agreed within 0.05 eV on a centre and 1 point on a share nine times in ten, but another choice of orbitals often changes a share by 10 to 60% of itself, and typically moves a centre by 0.1 eV, or by 0.3 for an early metal's d and 0.7 for a metal's p."}, "notes": ["Our DFT code projects the states on free atoms' orbitals, made orthogonal by Löwdin's method, and our own script averages over energy, so counts and shares are approximate.", "A shell's centre is the mean energy of the middle 80% of its filled states, over all its element's atoms, and its marks are the means around their 10% and 90% points. Its count includes its share of the bonds, so a formally empty shell has one too.", "Energies are from the Fermi level, and states are counted down to −12 eV, or −17 for Bi 6s and Bi 6p. A shell may have gaps between its marks, so its centre is a mean and needn't be a level. Weight in a distant band can pull a mark far out, and the centre too.", "Densities of states are of both spins, and are converged to about 5%, except beside narrow peaks and in dips. Those at the Fermi level are averaged over about 0.1 eV, so beside a steep edge they take in its tail.", "These states are calculated without spin–orbit coupling, which would split Au 5d and Bi 6p."], "caution": "Some of these results are doubtful; see the notes after them.", "values": {"filled_shells": {"Ag 4d": {"electrons_per_atom": 9.9, "centre_eV": -4.33, "lower_mark_eV": -5.9, "upper_mark_eV": -2.8}, "Au 5d": {"electrons_per_atom": 9.7, "centre_eV": -4.3, "lower_mark_eV": -6.1, "upper_mark_eV": -2.5}, "Bi 6s": {"electrons_per_atom": 1.9, "centre_eV": -11.02, "lower_mark_eV": -12.1, "upper_mark_eV": -3.3}, "Bi 6p": {"electrons_per_atom": 3.4, "centre_eV": -3.67, "lower_mark_eV": -7.0, "upper_mark_eV": -0.4}}, "states_at_the_fermi_level_per_eV_per_atom": 0.26, "mean_states_per_eV_per_atom_in_ranges_from_the_fermi_level": {"−1.5 to 0 eV": 0.31, "−0.3 to 0 eV": 0.32, "0 to 0.3 eV": 0.26, "0 to 1.5 eV": 0.29}, "shares_at_the_fermi_level_percent": {"Au 5d": 21, "Bi 6p": 21, "Ag 4d": 3, "Bi 6s": 1, "the rest": 54}, "states_at_the_fermi_level_per_eV_per_atom_of_its_element": {"Ag 4d": 0.044, "Au 5d": 0.077, "Bi 6s": 0.023, "Bi 6p": 0.61}}, "structure": {"cell": {"a": 14.136, "b": 5.69, "c": 5.329, "beta": 95.71}, "sites": [["Ag", "4i", 0.3485, 0, 0.2094], ["Au", "4g", 0, 0.2575, 0], ["Au", "4i", 0.1742, 0, 0.8587], ["Au", "8j", 0.1705, 0.2546, 0.3213], ["Bi", "2c", 0, 0, 0.5]], "relaxed_in": "r²SCAN", "starting_structure": "a calculated one from the Alexandria database"}, "ground_state": {"method": "r²SCAN", "program": "our DFT code", "energy_above_hull_meV_per_atom": 73, "magnetic_order": "none"}, "notes_on_the_results": {"notes": ["Within 1.5 eV of the Fermi level the density of states, per eV and atom and averaged over about 0.1 eV, is highest (0.35) at −0.30 eV. Within 1.5 eV of the Fermi level it is lowest (0.23) at the upper end of that range.", "The rest of the states lies in shells that aren't named, such as most elements' outer s, or in no orbital, as between the atoms. At the Fermi level it is so large that the named shells are a poor description. Most metals' empty p shells aren't projected on, so their neighbours' counts and shares take in part of that weight."]}, "run_times": {"this_property": ["Our DFT code, r²SCAN single point with density of states (11 atoms, 7×7×7 k-mesh, 13×13×13 k-mesh for the density of states): 51 s on 16 vCPUs (AMD EPYC)."]}}